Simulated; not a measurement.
{"formula": "V2Co", "space_group": "P4_2/mnm", "property": "relaxed structure and formation energy", "method": {"name": "r²SCAN", "program": "dft", "known_error": "On magnetic metals in our tests, it missed measured formation enthalpies by 0.08 eV per atom and volumes by 2% on average. Its competing phases and elements may have used any of our builds. Put on one zero, their energies agreed within 0.13 meV per atom in nine of ten, but about one magnetic run in fifty ended in another state."}, "notes": ["A learned potential took the relaxation's first steps, and DFT finished it. No distortion of lower symmetry was looked for, except any that an order of spins or orbitals brings, so the crystal may be unstable against one.", "The hull is built from a list of measured and predicted phases of these elements, in the same method. Most of those were relaxed by a learned potential and then loosely by DFT, which in a few left the potential's cell as it was.", "In our tests the cohesive energies of 22 transition metals missed by 0.4 eV per atom on average, and a compound carries its elements' errors in proportion.", "The states at the Fermi level are averaged over about 0.1 eV.", "A label such as V1 counts that element's sites, in the structure's order.", "The formation energy is relative to bcc V and ferromagnetic fcc Co (lower in r²SCAN than its usual form).", "r²SCAN puts the magnetic metals Cr, Fe and Co too low in energy beside many of their compounds, so one that has been made can seem unstable, most of all where that element is among its competing phases. In our tests, the formation energies of CoSb, Co₂P, Zr₂Co, HfCo₂, FeGe, FeSi and Cr₃Si lay about 0.1 to 0.2 eV per atom above measured ones, but those of Pt's alloys with Cr or Fe (CrPt₃, FePt, FePt₃ and Fe₃Pt) lay about as far below."], "caution": "Some of these results are doubtful; see the notes after them.", "structure": {"cell": {"a": 8.887, "c": 4.58}, "sites": [["V", "4f", 0.393, 0.393, 0], ["V", "8i", 0.1262, 0.4641, 0], ["V", "8j", 0.1796, 0.1796, 0.2522], ["Co", "2a", 0, 0, 0], ["Co", "8i", 0.0685, 0.7429, 0]], "relaxed_in": "r²SCAN", "before_relaxation": {"source": "a calculated one from the Open Quantum Materials Database", "space_group": "P4_2/mnm", "cell": {"a": 8.909, "c": 4.541}, "sites": [["V", "4f", 0.3918, 0.3918, 0], ["V", "8i", 0.1261, 0.4632, 0], ["V", "8j", 0.1775, 0.1775, 0.2534], ["Co", "2a", 0, 0, 0], ["Co", "8i", 0.0702, 0.7405, 0]]}}, "values": {"formation_energy_eV_per_atom": -0.131, "energy_above_hull_meV_per_atom": 27, "cohesive_energy_eV_per_atom": 4.82, "band_gap_eV": 0.0, "states_at_fermi_level_per_eV_per_atom": 0.95, "unenhanced_sommerfeld_coefficient_mJ_per_K2_per_mol_of_atoms": 2.24, "density_g_per_cm3": 7.38, "volume_Å3_per_atom": 12.06, "magnetic_order": "antiferromagnetic", "kind_of_order_is_decided_in_this_method": true, "net_moment_μB_per_formula_unit": 0.0, "dimensions_of_bonding": 3, "is_polar": false, "nearest_neighbours_Å": {"V–V": 2.27, "Co–Co": 2.36}, "neighbours": {"V1": "9 V at 2.45 to 2.92 Å and 6 Co (2 at 2.66 and 4 at 2.67 Å)", "V2": "10 V (1 at 2.33, 1 at 2.45 and 8 at 2.82 Å) and 4 Co at 2.53 Å", "V3": "9 V (2 at 2.27 to 2.31 and 7 at 2.82 to 2.92 Å) and 5 Co (1 at 2.54, 2 at 2.57 and 2 at 2.58 Å)", "Co1": "4 Co at 2.36 Å and 8 V (4 at 2.54 and 4 at 2.66 Å) [icosahedron]", "Co2": "2 Co at 2.36 and 2.37 Å and 10 V at 2.53 to 2.67 Å [icosahedron]"}, "lowest_mixture_of_other_formulas": [{"formula": "V3Co", "space_group": "Pm-3n", "share_of_atoms": 0.667, "formation_energy_eV_per_atom": -0.16, "structure_is_from": "the Materials Project"}, {"formula": "VCo", "space_group": "Pm-3m", "share_of_atoms": 0.333, "formation_energy_eV_per_atom": -0.155, "structure_is_from": "the Materials Project"}], "energy_above_that_mixture_meV_per_atom": 27}, "notes_on_the_results": {"notes": ["Learned potentials relaxed some other structures of this formula and put them higher, and DFT didn't calculate them. The nearest is in space group I4/mcm, and is estimated to lie about 115 meV per atom higher.", "The relaxed crystal is itself among the listed phases, one from OQMD.", "DFT often gives a metal weak moments that the real one lacks, so this one's may not be real."]}, "run_times": {"relaxation_and_ground_state": ["The learned potential PET-OMat, first guess at the structure, which DFT may not use (30 atoms): 11 s on 4 vCPUs (AMD EPYC).", "r²SCAN single point (30 atoms, 24 k-points, spin-polarised): 4 s on one H100 GPU.", "r²SCAN single point (30 atoms, 252 k-points, spin-polarised): 60 s on 16 vCPUs (AMD EPYC).", "r²SCAN relaxation (30 atoms, 108 k-points, spin-polarised, 6 steps): 6 s on one H100 GPU.", "r²SCAN relaxation (30 atoms, 108 k-points, spin-polarised, 7 steps): 81 s on 16 vCPUs (AMD EPYC).", "r²SCAN single point, 18 runs: from 18 s (30 atoms, 160 k-points, light settings) to 19 min (60 atoms, 80 k-points, spin-polarised, light settings) on 16 vCPUs (Intel Xeon), summing to 46 min.", "r²SCAN single point (30 atoms, 24 k-points, spin-polarised): 1.9 min on 4 vCPUs (Intel Xeon).", "r²SCAN relaxation, 4 runs (30 atoms): from 85 s (252 k-points, 5 steps) to 4.0 min (108 k-points, spin-polarised, 7 steps) on 16 vCPUs (Intel Xeon), summing to 10 min.", "r²SCAN single point with band energies (30 atoms, 252 k-points, bands at 113 k-points, spin-polarised): 5.1 min on 16 vCPUs (Intel Xeon).", "Together these used 17 vCPU-hours and 10 s of an H100."]}}